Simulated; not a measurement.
{"material": "amorphous Si₀.₉Mg₀.₁O₁.₉ on monolayer WS₂", "family": "amorphous insulators on monolayer channels", "design": {"channel": "WS2", "host": "Si", "guest": "Mg", "share": 0.1, "nitrogen": 0}, "what": "one periodic stack of amorphous Si₀.₉Mg₀.₁O₁.₉ and monolayer WS₂, with two interfaces", "formula": "Mg4W12H8O88S24Si40", "method": "A stack is periodic, with one perfect trigonal prismatic sheet of 12 formula units between the two faces of a film of the insulator. The film was melted and quenched alone by the learned potential PET-MAD, with every mass set to 25 u, and four hydrogens on each face, which extra anions balance (two H₂O in an oxide). Restraints kept it within 21 Å, the anions apart, and each hydrogen on an anion near its face. That potential, with D3's dispersion, laid the sheet on the film and set the stack's height. Then r²SCAN+rVV10 relaxed its atoms for up to about eight steps at Γ, and r²SCAN at one other k-point lined up the sheet and the film's middle by the potentials at their atoms. The insulator's edges are medians over 6 cells of the glass alone, which PET-MAD quenched and r²SCAN relaxed. They are from PBE0 with 1/ε∞ of exact exchange, in one snapshot of PET-MAD's zero-point and 300 K vibrations. The sheet is cut from the 2H crystal, as r²SCAN+rVV10 relaxes that. Its edges are the free sheet's in HSE06, each moved as spin–orbit coupling moves r²SCAN's. The code is our DFT code, but for the crystal, the spin–orbit shifts and the glass's ε∞, which are VASP's.", "check_against_measurements": {"summary": "This method failed its check, against 20 barriers for holes by photoemission on MoS₂ and WS₂ of one or more layers. A change of insulator was 1.31 eV off (root mean square), where 0.5 was allowed and predicting no change gives 1.28. The values were 1.0 eV off, and the worst, one each of TiO₂ and ZnO, 2.5 eV. Three changes of channel on silica were 0.95 eV off, against 0.57. Six conduction edges by internal photoemission were from 0.4 eV too low to 1.4 eV too high. These figures are from before hydrogen was tethered to the anions in the melt. The channel's gap, which the barrier for electrons subtracts, is unchecked, as are the density, the permittivity and the bonds.", "properties": {}}, "caveats": ["The barriers rest on the dipoles of the film's faces, which the potential and the assumed amount of hydrogen set, and the standard errors leave that out. The potential feels no long-range field, and nothing keeps a film unpolarised. So a stack's barriers are for the film's middle, between faces whose own can differ by 2 eV. An insulator that is grown on a sheet may meet it quite differently, and its screening of the sheet's gap isn't included.", "A stack has a gap if r²SCAN gives it over 0.3 eV at its one k-point. The others are averaged in, and the mean is unsound if they are the majority.", "By our own rule, a cell is partly crystallised if its cations' strongest Bragg peak is over half a perfect crystal's. Glassy ones have 0.15 to 0.4 of it, and some lie between.", "The hybrid's gaps of these glasses can miss those of real films by about 2 eV either way. Silica's is 9.9 eV against a measured 8.9 (Afanas'ev and Stesmans, 2000).", "The quick quench leaves defects in some films, such as molecules of water, or silicon with under four anions."], "against_photoemission": "This very pair wasn't compared. In the check's SiO₂ on monolayer WS₂, the barrier for holes is 0.97 eV above one group's measured value. In the check's SiO₂ on multilayer WS₂, the insulator's conduction edge over the channel's valence edge is 0.59 eV above one group's measured value, and the barrier for holes is 0.85 eV above one group's measured value. This design may miss by another amount.", "this_stack": {"electron_barrier_ev": 2.45, "hole_barrier_ev": 4.328, "r2scan_gap_at_one_k_point_ev": 2.497}, "mean_of_all_stacks": {"electron_barrier_ev": 2.472, "hole_barrier_ev": 4.305, "percent_with_a_gap": 100.0}, "partly_crystallised": false, "strongest_bragg_peak_of_the_cations": 0.189, "closest_pair_across_without_hydrogen": {"atoms": "S–O", "angstrom": 2.93}, "hydrogens_on_no_anion": 0, "oxygens_with_two_or_more_hydrogens": 1, "silicons_with_under_four_anions": 1, "quench_ps": 13.8, "structure_from_learned_potential": {"lattice_angstrom": [[10.97, 0.0, 0.0], [-5.485, 9.5, 0.0], [0.0, 0.0, 27.398]], "sites_fractional": [["W", 0.1639, 0.6676, 0.0583], ["S", 0.8288, 0.3338, 0.0012], ["S", 0.8296, 0.3354, 0.1151], ["W", 0.3288, 0.0009, 0.059], ["S", 0.9959, 0.6676, 0.0011], ["S", 0.9958, 0.6669, 0.1134], ["W", 0.1621, 0.1679, 0.0585], ["S", 0.8282, 0.834, 0.0007], ["S", 0.8287, 0.8354, 0.1144], ["W", 0.3291, 0.5009, 0.0587], ["S", 0.9966, 0.1683, 0.0009], ["S", 0.9947, 0.1674, 0.1148], ["W", 0.4951, 0.8347, 0.0587], ["S", 0.1634, 0.5012, 0.0013], ["S", 0.1619, 0.5005, 0.1155], ["W", 0.4953, 0.3341, 0.0586], ["S", 0.1631, 0.0016, 0.0016], ["S", 0.1606, 0.0003, 0.1154], ["W", 0.6622, 0.6677, 0.0581], ["S", 0.329, 0.3344, 0.0015], ["S", 0.3285, 0.3342, 0.1156], ["W", 0.8289, 0.0015, 0.0577], ["S", 0.4953, 0.6682, 0.0017], ["S", 0.4967, 0.6687, 0.1155], ["W", 0.662, 0.1679, 0.0586], ["S", 0.3288, 0.8351, 0.0021], ["S", 0.3288, 0.8347, 0.1159], ["W", 0.8277, 0.4998, 0.0577], ["S", 0.4949, 0.1669, 0.0017], ["S", 0.4954, 0.168, 0.1158], ["W", 0.9951, 0.835, 0.0578], ["S", 0.6613, 0.5006, 0.0012], ["S", 0.6631, 0.502, 0.1152], ["W", 0.9958, 0.3343, 0.0581], ["S", 0.6615, 0.0014, 0.0017], ["S", 0.6628, 0.0014, 0.1154], ["O", 0.2891, 0.6748, 0.8504], ["O", 0.5174, 0.2678, 0.4445], ["O", 0.6597, 0.7338, 0.7583], ["Si", 0.6387, 0.9053, 0.481], ["Si", 0.4244, 0.9836, 0.7857], ["Si", 0.7952, 0.8883, 0.7403], ["O", 0.3477, 0.2086, 0.6776], ["O", 0.949, 0.8648, 0.5989], ["O", 0.3377, 0.853, 0.3155], ["O", 0.1596, 0.1856, 0.313], ["O", 0.2639, 0.8155, 0.5731], ["O", 0.2038, 0.0719, 0.7488], ["Si", 0.2194, 0.1021, 0.349], ["Si", 0.8801, 0.2858, 0.3928], ["Si", 0.4712, 0.5785, 0.5159], ["O", 0.7521, 0.1654, 0.6893], ["O", 0.0825, 0.2116, 0.756], ["Si", 0.1434, 0.4172, 0.5362], ["Si", 0.833, 0.3299, 0.6748], ["Si", 0.8475, 0.2114, 0.5029], ["Si", 0.9945, 0.8111, 0.2495], ["O", 0.2975, 0.7684, 0.6664], ["Si", 0.1434, 0.1447, 0.2517], ["O", 0.7678, 0.0353, 0.5095], ["O", 0.917, 0.6432, 0.7868], ["O", 0.332, 0.9946, 0.434], ["Si", 0.9392, 0.7918, 0.8065], ["Si", 0.6592, 0.0467, 0.7268], ["O", 0.7592, 0.0069, 0.7598], ["O", 0.2292, 0.75, 0.479], ["O", 0.5768, 0.5309, 0.6641], ["O", 0.5912, 0.8857, 0.3398], ["Si", 0.4068, 0.145, 0.2616], ["Si", 0.2143, 0.0535, 0.8072], ["Si", 0.4563, 0.8081, 0.6558], ["Si", 0.6436, 0.6793, 0.8162], ["O", 0.3035, 0.1683, 0.4991], ["O", 0.0447, 0.9775, 0.2457], ["O", 0.3002, 0.5007, 0.5108], ["O", 0.0425, 0.3513, 0.3828], ["O", 0.3889, 0.0019, 0.2369], ["O", 0.9057, 0.6937, 0.3883], ["Si", 0.9819, 0.5698, 0.7513], ["O", 0.7989, 0.1301, 0.3637], ["O", 0.7767, 0.582, 0.5766], ["O", 0.328, 0.3521, 0.7485], ["Mg", 0.4652, 0.5579, 0.7246], ["O", 0.9727, 0.3399, 0.6493], ["Si", 0.4224, 0.7912, 0.3454], ["O", 0.8415, 0.9032, 0.3565], ["O", 0.1237, 0.2046, 0.6675], ["O", 0.6394, 0.4892, 0.3877], ["O", 0.8878, 0.7201, 0.2066], ["O", 0.7999, 0.7458, 0.8409], ["O", 0.2693, 0.1787, 0.4014], ["O", 0.0892, 0.5476, 0.7842], ["O", 0.3716, 0.7825, 0.401], ["Si", 0.1609, 0.7074, 0.5324], ["Si", 0.3348, 0.5967, 0.2627], ["Si", 0.9308, 0.8224, 0.3521], ["Si", 0.3533, 0.1489, 0.4452], ["O", 0.4546, 0.6601, 0.6553], ["Si", 0.3807, 0.1705, 0.5503], ["O", 0.2088, 0.4218, 0.8266], ["O", 0.561, 0.9008, 0.6985], ["O", 0.1743, 0.9247, 0.6692], ["O", 0.3628, 0.0606, 0.8193], ["O", 0.9032, 0.7522, 0.2986], ["O", 0.8345, 0.9038, 0.6837], ["Mg", 0.7202, 0.3808, 0.5689], ["O", 0.7762, 0.0199, 0.8805], ["Si", 0.9126, 0.7241, 0.5708], ["Si", 0.2093, 0.8177, 0.6996], ["Si", 0.4525, 0.7895, 0.8582], ["O", 0.5532, 0.7209, 0.8506], ["O", 0.3513, 0.1145, 0.3184], ["O", 0.8404, 0.411, 0.3767], ["Si", 0.6, 0.4378, 0.4452], ["Si", 0.2088, 0.2053, 0.717], ["Si", 0.2961, 0.8432, 0.2584], ["O", 0.1876, 0.4547, 0.2669], ["O", 0.7678, 0.4992, 0.459], ["O", 0.5662, 0.5118, 0.8047], ["O", 0.6936, 0.7896, 0.6086], ["O", 0.4231, 0.0443, 0.6339], ["O", 0.0963, 0.9423, 0.3567], ["Mg", 0.1502, 0.3674, 0.3297], ["O", 0.2488, 0.0969, 0.5895], ["O", 0.7307, 0.3603, 0.6417], ["Si", 0.4154, 0.9529, 0.5846], ["O", 0.3024, 0.1898, 0.2343], ["O", 0.8707, 0.425, 0.7248], ["O", 0.5612, 0.0959, 0.7548], ["O", 0.5685, 0.7462, 0.504], ["O", 0.497, 0.5566, 0.5724], ["O", 0.4924, 0.9098, 0.8174], ["O", 0.3307, 0.7279, 0.2348], ["Mg", 0.544, 0.3454, 0.6475], ["O", 0.0576, 0.6828, 0.708], ["O", 0.1083, 0.5455, 0.5454], ["O", 0.4549, 0.5745, 0.2364], ["O", 0.9095, 0.0815, 0.611], ["O", 0.7921, 0.2748, 0.5425], ["O", 0.3557, 0.6206, 0.761], ["Si", 0.7357, 0.9621, 0.3718], ["Si", 0.2897, 0.0689, 0.6436], ["O", 0.0751, 0.2232, 0.2242], ["O", 0.8168, 0.2395, 0.4471], ["Si", 0.3604, 0.867, 0.4475], ["O", 0.3743, 0.637, 0.3215], ["O", 0.0221, 0.2912, 0.5043], ["Si", 0.5666, 0.6314, 0.6232], ["O", 0.2225, 0.1922, 0.8325], ["O", 0.1441, 0.3397, 0.5869], ["O", 0.5222, 0.4981, 0.4783], ["Si", 0.8045, 0.5264, 0.399], ["O", 0.2959, 0.8782, 0.7501], ["O", 0.0915, 0.9016, 0.8295], ["O", 0.1318, 0.792, 0.2501], ["O", 0.4796, 0.8562, 0.9122], ["O", 0.5062, 0.9313, 0.477], ["O", 0.4428, 0.062, 0.5411], ["O", 0.5104, 0.8865, 0.6027], ["O", 0.027, 0.7353, 0.5335], ["O", 0.9271, 0.8905, 0.7654], ["Si", 0.2402, 0.5721, 0.8022], ["Si", 0.0341, 0.241, 0.629], ["Si", 0.8461, 0.9174, 0.6253], ["O", 0.5099, 0.3081, 0.5743], ["Si", 0.2044, 0.2987, 0.7951], ["O", 0.6952, 0.9042, 0.4269], ["O", 0.5697, 0.2643, 0.2564], ["H", 0.9251, 0.6868, 0.1812], ["H", 0.4976, 0.627, 0.2071], ["H", 0.118, 0.3255, 0.2336], ["H", 0.5968, 0.3562, 0.2691], ["H", 0.811, 0.9547, 0.8815], ["H", 0.5113, 0.4427, 0.8289], ["H", 0.7736, 0.0387, 0.8462], ["H", 0.5778, 0.9258, 0.9173]]}, "structure_after_r2scan": {"lattice_angstrom": [[10.97, 0.0, 0.0], [-5.485, 9.5, 0.0], [0.0, 0.0, 27.398]], "sites_fractional": [["W", 0.1575, 0.6596, 0.0568], ["S", 0.8226, 0.3257, 0.9994], ["S", 0.8234, 0.327, 0.1141], ["W", 0.3226, 0.9929, 0.0573], ["S", 0.9902, 0.6596, 0.9993], ["S", 0.99, 0.659, 0.1126], ["W", 0.1563, 0.1599, 0.0568], ["S", 0.823, 0.8268, 0.9989], ["S", 0.8228, 0.8272, 0.1135], ["W", 0.323, 0.4928, 0.0569], ["S", 0.9902, 0.1602, 0.9992], ["S", 0.9891, 0.1596, 0.1137], ["W", 0.4892, 0.8268, 0.057], ["S", 0.1569, 0.4931, 0.9994], ["S", 0.1565, 0.4925, 0.1142], ["W", 0.4895, 0.3265, 0.0569], ["S", 0.157, 0.9936, 0.9995], ["S", 0.1553, 0.9927, 0.1143], ["W", 0.6566, 0.66, 0.0565], ["S", 0.323, 0.3265, 0.9995], ["S", 0.3228, 0.3264, 0.1143], ["W", 0.8234, 0.9935, 0.0565], ["S", 0.4892, 0.6602, 0.9996], ["S", 0.4903, 0.66, 0.1139], ["W", 0.6564, 0.1603, 0.0571], ["S", 0.3222, 0.8266, 0.0001], ["S", 0.3228, 0.8264, 0.1146], ["W", 0.8221, 0.4922, 0.0563], ["S", 0.4892, 0.1593, 0.9998], ["S", 0.4895, 0.1602, 0.1144], ["W", 0.9895, 0.827, 0.0564], ["S", 0.6556, 0.4927, 0.9992], ["S", 0.6565, 0.4935, 0.114], ["W", 0.9897, 0.3265, 0.0566], ["S", 0.6565, 0.994, 0.0003], ["S", 0.6569, 0.9935, 0.1142], ["O", 0.2891, 0.677, 0.8496], ["O", 0.5209, 0.2703, 0.4451], ["O", 0.6632, 0.7457, 0.7586], ["Si", 0.6413, 0.9074, 0.4829], ["Si", 0.4229, 0.9831, 0.7847], ["Si", 0.7995, 0.899, 0.741], ["O", 0.3485, 0.2099, 0.6782], ["O", 0.9501, 0.8704, 0.5987], ["O", 0.3492, 0.8613, 0.3162], ["O", 0.1562, 0.1808, 0.314], ["O", 0.2688, 0.8187, 0.5725], ["O", 0.2035, 0.071, 0.7489], ["Si", 0.2221, 0.1014, 0.3488], ["Si", 0.8838, 0.288, 0.3954], ["Si", 0.4746, 0.5806, 0.5173], ["O", 0.7455, 0.1676, 0.6867], ["O", 0.081, 0.2105, 0.7558], ["Si", 0.1459, 0.4206, 0.5373], ["Si", 0.8332, 0.3336, 0.6747], ["Si", 0.8502, 0.2128, 0.5051], ["Si", 0.9927, 0.8055, 0.2521], ["O", 0.3, 0.7722, 0.6657], ["Si", 0.1372, 0.1392, 0.2525], ["O", 0.77, 0.037, 0.5118], ["O", 0.9169, 0.6494, 0.7842], ["O", 0.3374, 0.9973, 0.4346], ["Si", 0.9389, 0.795, 0.8069], ["Si", 0.6578, 0.0504, 0.7255], ["O", 0.7635, 0.0191, 0.7585], ["O", 0.2302, 0.7517, 0.4788], ["O", 0.5795, 0.5348, 0.6657], ["O", 0.5996, 0.8882, 0.3412], ["Si", 0.4029, 0.1446, 0.2595], ["Si", 0.2141, 0.0533, 0.8076], ["Si", 0.4584, 0.8101, 0.6554], ["Si", 0.6449, 0.6846, 0.8155], ["O", 0.3056, 0.1703, 0.499], ["O", 0.0427, 0.9718, 0.2472], ["O", 0.3036, 0.5041, 0.5126], ["O", 0.0468, 0.3536, 0.386], ["O", 0.3818, 0.999, 0.2361], ["O", 0.9114, 0.6964, 0.3913], ["Si", 0.9814, 0.5721, 0.7506], ["O", 0.8047, 0.1329, 0.3661], ["O", 0.7786, 0.5876, 0.5769], ["O", 0.3264, 0.3511, 0.7492], ["Mg", 0.4664, 0.5564, 0.7268], ["O", 0.9751, 0.3434, 0.6512], ["Si", 0.4304, 0.7957, 0.346], ["O", 0.8501, 0.9079, 0.3601], ["O", 0.1249, 0.2053, 0.6678], ["O", 0.6446, 0.4936, 0.3895], ["O", 0.8875, 0.7118, 0.2094], ["O", 0.7987, 0.7442, 0.8411], ["O", 0.2734, 0.1795, 0.4012], ["O", 0.0878, 0.5512, 0.7843], ["O", 0.3795, 0.7872, 0.4018], ["Si", 0.1638, 0.7107, 0.5324], ["Si", 0.336, 0.5961, 0.2644], ["Si", 0.9353, 0.8233, 0.3542], ["Si", 0.3568, 0.1509, 0.4453], ["O", 0.4535, 0.6608, 0.6547], ["Si", 0.383, 0.1739, 0.5503], ["O", 0.2046, 0.4218, 0.826], ["O", 0.5639, 0.9016, 0.6981], ["O", 0.175, 0.926, 0.6686], ["O", 0.363, 0.0604, 0.8192], ["O", 0.9002, 0.75, 0.3012], ["O", 0.843, 0.9102, 0.6848], ["Mg", 0.7231, 0.3854, 0.5688], ["O", 0.7738, 0.0233, 0.8768], ["Si", 0.9148, 0.7292, 0.5711], ["Si", 0.2091, 0.8179, 0.6989], ["Si", 0.4529, 0.7917, 0.857], ["O", 0.5507, 0.7194, 0.8503], ["O", 0.3534, 0.1171, 0.3172], ["O", 0.8444, 0.4133, 0.3795], ["Si", 0.6028, 0.4401, 0.4464], ["Si", 0.2086, 0.2049, 0.7175], ["Si", 0.2965, 0.8427, 0.26], ["O", 0.19, 0.453, 0.2695], ["O", 0.7697, 0.5004, 0.4611], ["O", 0.5675, 0.5194, 0.7994], ["O", 0.6952, 0.7936, 0.6108], ["O", 0.4253, 0.0475, 0.634], ["O", 0.102, 0.9405, 0.3574], ["Mg", 0.145, 0.3598, 0.3307], ["O", 0.2515, 0.1001, 0.5895], ["O", 0.7351, 0.3688, 0.6412], ["Si", 0.4192, 0.9571, 0.5846], ["O", 0.2957, 0.1885, 0.2341], ["O", 0.8684, 0.4252, 0.7255], ["O", 0.5566, 0.0967, 0.7528], ["O", 0.5733, 0.748, 0.5055], ["O", 0.5018, 0.5589, 0.5736], ["O", 0.4929, 0.9084, 0.8146], ["O", 0.3291, 0.726, 0.2367], ["Mg", 0.5465, 0.3495, 0.6479], ["O", 0.0582, 0.6807, 0.706], ["O", 0.1103, 0.5487, 0.5458], ["O", 0.4543, 0.5719, 0.2379], ["O", 0.9097, 0.0865, 0.6117], ["O", 0.7968, 0.2775, 0.545], ["O", 0.3532, 0.6196, 0.7604], ["Si", 0.7421, 0.965, 0.3739], ["Si", 0.2913, 0.0711, 0.6437], ["O", 0.0626, 0.215, 0.2272], ["O", 0.8186, 0.2408, 0.4495], ["Si", 0.3642, 0.8688, 0.4482], ["O", 0.3803, 0.6416, 0.3226], ["O", 0.0251, 0.2925, 0.5059], ["Si", 0.5689, 0.6344, 0.6246], ["O", 0.22, 0.1914, 0.8326], ["O", 0.1466, 0.345, 0.5885], ["O", 0.5229, 0.4985, 0.4794], ["Si", 0.8088, 0.5291, 0.4013], ["O", 0.2923, 0.8766, 0.7499], ["O", 0.092, 0.9013, 0.8302], ["O", 0.1302, 0.7874, 0.2557], ["O", 0.4799, 0.8636, 0.9099], ["O", 0.5071, 0.9307, 0.4795], ["O", 0.4465, 0.0668, 0.5413], ["O", 0.5143, 0.8908, 0.6026], ["O", 0.0308, 0.7399, 0.5348], ["O", 0.9284, 0.9013, 0.7686], ["Si", 0.2386, 0.5732, 0.8018], ["Si", 0.0357, 0.2448, 0.6302], ["Si", 0.8485, 0.9228, 0.6263], ["O", 0.5121, 0.3118, 0.5743], ["Si", 0.2016, 0.2983, 0.7953], ["O", 0.6988, 0.9077, 0.429], ["O", 0.5649, 0.2628, 0.2524], ["H", 0.9255, 0.6846, 0.1823], ["H", 0.5096, 0.6336, 0.2119], ["H", 0.1091, 0.3179, 0.2344], ["H", 0.5942, 0.3595, 0.2591], ["H", 0.8243, 0.9728, 0.8804], ["H", 0.5183, 0.4434, 0.8221], ["H", 0.7881, 0.0545, 0.8433], ["H", 0.5776, 0.9352, 0.9144]]}, "definitions": "The barrier for holes is the channel's valence edge less the insulator's, and that for electrons is the insulator's conduction edge less the channel's. By our own rule, the glass's valence edge passes over one filled level for every 20 anions, which in oxides usually puts it 0.2 to 0.7 eV under the highest, and with nitrogen can put it further. Its conduction edge passes over up to as many empty levels that are spread over fewer than ten atoms.", "run_times": ["r²SCAN and HSE06 on the channel in our DFT code, 2 runs (3 to 12 atoms): 22 to 28 s each on 16 vCPUs (AMD EPYC, Intel Xeon).", "melt, quench and vibrations of the glass with PET-MAD, 6 runs (116 atoms): 1,085 to 1,237 s each on 4 vCPUs (Intel Xeon).", "r²SCAN relaxation of the glass in our DFT code, 6 runs (116 atoms): 180 to 485 s each on 16 vCPUs (AMD EPYC, Intel Xeon).", "levels of the glass in our DFT code, once with HSE06 and twice with dielectric-dependent PBE0, 6 runs (116 atoms): 208 to 313 s each on 16 vCPUs (AMD EPYC).", "melt and quench of the film with PET-MAD, 16 runs (140 atoms): 2,086 to 3,187 s each on 4 vCPUs (AMD EPYC).", "relaxation of the sheet on the film with PET-MAD and D3, 16 runs (176 atoms): 417 to 777 s each on 4 vCPUs (AMD EPYC).", "r²SCAN+rVV10 relaxation of the stack in our DFT code, 16 runs (176 atoms): 68 to 147 s each on 16 vCPUs (AMD EPYC, Intel Xeon)."]}